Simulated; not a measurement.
{"formula": "CaRh3Ge7", "space_group": "R-3c", "property": "optical response and colour of a metal", "method": {"name": "r²SCAN", "program": "dft", "known_error": "In our tests on 21 metals, its reflectance near 633 nm missed the measured one by 4 percentage points in the median, but by 19 to 28 in copper, TiN and AuAl₂, and in an earlier test by 38 in VN."}, "notes": ["The spectrum is that of independent particles, without local fields or spin–orbit coupling. The free electrons' damping isn't calculated, but taken as 0.1 eV. The transitions between bands are smeared by 0.1 eV, and their lifetimes, which would smooth peaks and dips, are left out.", "A reflectance is a flat surface's at normal incidence, and the colour is that of its mirror reflection in daylight. They and ε are means over polarisations. The film is free-standing and has that mean ε, and the sunlight is AM1.5G. The sphere is far smaller than the wavelength, and a value for a range is a mean over photon energy.", "The lowest plasmon is taken as the first energy at which ε₁ rises through zero with an ε₂ under 2, or under 5 if that zero is sharp. The strongest peak of energy loss can lie far higher. Over 8 eV ε₁ often grazes zero, so the plasmon can be many eV wide, and another zero could have counted. Its energy hasn't been tested against measurement."], "structure": {"cell": {"a": 7.878, "c": 20.66}, "sites": [["Ca", "6b", 0, 0, 0], ["Rh", "18e", 0.3182, 0, 0.25], ["Ge", "6a", 0, 0, 0.25], ["Ge", "36f", 0.0139, 0.2087, 0.136]], "relaxed_in": "r²SCAN", "starting_structure": "a calculated one from the Alexandria database"}, "values": {"unscreened_plasma_energy_of_free_electrons_eV": 2.76, "least_unscreened_plasma_energy_over_polarisations_eV": 2.16, "polarisation_of_plasmon_and_onset": "across c", "lowest_plasmon_eV": 17.63, "interband_onset_eV": null, "reflectance_percent": {"450 nm": 52, "550 nm": 51, "633 nm": 52, "650 nm": 53}, "permittivity_at_633_nm": {"ε1": 7.7, "ε2": 23}, "interband_ε2": {"0.5 eV": 39, "0.75 eV": 24, "1 eV": 35, "1.25 eV": 26, "1.5 eV": 26, "2 eV": 23, "3 eV": 18, "5 eV": 13}, "colour_CIELAB": {"L*": 77, "a*": 1, "b*": -1, "C*": 1}, "sunlight_absorbed_by_an_opaque_piece_percent": 46, "daylight_through_a_10_nm_film_percent": 19, "width_of_hyperbolic_range_eV": 0.0, "absorption_of_a_small_sphere_in_water_um2_per_um3": {"400 to 700 nm": 11, "700 to 1350 nm": 3.9}, "mean_interband_ε2_from_800_to_2500_nm": 29}, "ground_state": {"method": "r²SCAN", "program": "dft", "energy_above_hull_meV_per_atom": 33, "magnetic_order": "none"}, "notes_on_the_results": {"notes": ["The free electrons' plasma energy is 2.76 eV (3.0 across c and 2.2 along c). The plasmon is given for light polarised across c, where the crystal conducts best. That polarisation's ε₁ first rises through zero at 0.59 eV, but with an ε₂ of 29 that is too damped to count as a plasmon. The lowest zero that is sharp, or has little loss, is the plasmon at 17.63 eV.", "Up to 8 eV, the mean ε₂ of the transitions between bands has a local peak of 35 at 1.0 eV. For light polarised across c, the ε₂ of the transitions between bands is already over 1 at 0.3 eV, the lowest energy that is looked at, so no onset is given. A clear window, in which it stays under 1 just above the plasmon, is looked for only where the plasmon lies under 5 eV.", "The absorption of a small sphere of it in water has no strong, clear peak between 0.5 and 5 eV, but rises to 42 μm² per μm³ by 5 eV. The sphere's plasmon needs ε₁ near −3.5 and a small ε₂.", "From 3.38 eV to 4.18 eV, ε₁ is negative for one polarisation and positive for another, and that is the widest of several such stretches. But to count as hyperbolic it has to be larger in size than ε₂ in both, and no such range is 0.05 eV wide. Within that stretch it comes nearest at 3.46 eV, where ε is 1.5 + 18i across c and −1.8 + 20i along c."]}, "run_times": {"this_property": ["r²SCAN single point with independent-particle optics (22 atoms, 196 k-points, 310 bands, k·p interpolation between the k-points): 46 s on 16 vCPUs (AMD EPYC)."]}}